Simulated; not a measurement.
{"formula": "La5Ge6", "space_group": "Cmmm", "property": "plasma frequency and Fermi velocity", "method": {"name": "r²SCAN", "program": "The DFT code and BoltzTraP2 26.3.1", "known_error": "In our tests on 28 metals, its plasma frequencies missed the measured ones by 13% in the median and were mostly too high, most of all in the magnets Fe and FeSn, at 1.7 and 2.6 times the measured."}, "notes": ["BoltzTraP2 interpolated the bands from 2334 irreducible k-points. The sums over the Fermi surface are at 300 K, without spin–orbit coupling. The plasma frequency is Drude's, unscreened. All electrons are taken to have one mean free path λ, which isn't calculated. Correlations that make electrons heavier are left out.", "These are the figures of the magnetic order that is given, and can change much with that order."], "structure": {"cell": {"a": 4.139, "b": 30.222, "c": 4.603}, "sites": [["La", "2a", 0, 0, 0], ["La", "4i", 0, 0.3874, 0], ["La", "4j", 0, 0.1974, 0.5], ["Ge", "4i", 0, 0.2784, 0], ["Ge", "4j", 0, 0.0938, 0.5], ["Ge", "4j", 0, 0.4587, 0.5]], "relaxed_in": "r²SCAN", "starting_structure": "a calculated one from the Alexandria database"}, "values": {"plasma_frequency_eV": 2.55, "rms_fermi_velocity_1e5_m_per_s": 3.5, "resistivity_times_mean_free_path_1e-16_ohm_m2": 28.3, "lowest_plasma_frequency_eV": 1.38, "highest_plasma_frequency_eV": 3.65, "resistivity_times_mean_free_path_along_best_axis_1e-16_ohm_m2": 14.3, "resistivity_times_mean_free_path_along_worst_axis_1e-16_ohm_m2": 82.5}, "ground_state": {"method": "r²SCAN", "program": "dft", "energy_above_hull_meV_per_atom": 31, "magnetic_order": "antiferromagnetic"}, "notes_on_the_results": {"notes": ["The plasma frequency is 3.65 eV along a, 2.05 along c and 1.38 along b, with a root mean square of 2.55. On their own k-mesh, these sums have 0.53 states per eV and atom at the Fermi level.", "The resistivity times λ is 14.3 × 10⁻¹⁶ Ω m² along a, 41.8 along c and 82.5 along b, with a harmonic mean of 28.3.", "The remaining notes are on the crystal's structure and ground state.", "Each spin is spread over several atoms or lies between them. The spin density's absolute value adds up to 0.94 μB per formula unit, and the moments within atomic spheres, without their signs, to 0.30. The state that counts as parallel spins has a net moment of 0.70 μB per formula unit. DFT often gives a metal weak moments that the real one lacks, so this one's may not be real."]}, "run_times": {"this_property": ["r²SCAN single point with band energies, 2 runs (11 atoms, 432 k-points, spin-polarised): 7.9 min (bands at 81 k-points) and 13 min (bands at 162 k-points) on 4 vCPUs (Intel Xeon).", "r²SCAN single point with band energies, 10 runs (11 atoms, 432 k-points, spin-polarised): from 2.3 min (bands at 320 k-points) to 8.7 min (bands at 778 k-points) on 16 vCPUs (Intel Xeon), summing to 49 min.", "BoltzTraP2, band interpolation and Boltzmann transport, 5 runs (11 atoms, 14 bands): from 6 s (429 irreducible k-points) to 33 s (2,334 irreducible k-points) on 4 vCPUs (AMD EPYC), summing to 69 s.", "Together these used 15 vCPU-hours."]}}